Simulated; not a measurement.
{"formula": "ScAsS3", "space_group": "Pnma", "property": "point defect", "of": {"defect": "S on As's site"}, "method": {"name": "r²SCAN+rVV10 supercell at one k-point, searched from several starting structures in PBEsol, corrected for its size, and set against HSE06's band edges", "program": "VASP 6.6.1, with our DFT code for the band edges and the permittivity, and pydefect 0.10.1 for the correction", "known_error": "This sort of defect wasn't checked systematically, but donors' levels deeper than 0.1 eV were 0.4 eV from measured ones on average, and anion vacancies' 0.6 eV, and localised holes were up to 0.8 eV too deep; formation energies were 0.5 eV off for Schottky and Frenkel pairs, nearly all in halides, and a like calculation of neutral oxygen vacancies was 0.8 eV off."}, "notes": ["Charges from +1 to −1 were calculated, in a supercell of 60 atoms whose images lie 9.5 Å apart. There, at one mean-value k-point, away from Γ, VASP relaxed twelve defect structures with PBEsol, and then, with r²SCAN+rVV10, the best at each charge that the defect held. A relaxation stops, often at its first step in the second functional, once it is predicted to gain under 4 meV more in the first or 8 meV in the second, and that gain is counted. One that runs out of steps may have up to 50 meV left. The size correction (after Kumagai and Oba) uses a static permittivity of 14 to 21 by axis."], "caution": "Some of these results are doubtful; see the notes after them.", "values": {"host_band_gap_eV": 1.59, "stable_charges": [1, 0, -1], "transition_levels": [{"charges": "+1/0", "above_valence_band_eV": 0.57, "below_conduction_band_eV": 1.02}, {"charges": "0/-1", "above_valence_band_eV": 0.71, "below_conduction_band_eV": 0.88, "kind": "hole localised at the defect"}], "formation_energy_with_fermi_level_at_valence_band_top_eV": {"+1": 0.53, "0": 1.1, "-1": 1.81}, "formation_energy_with_fermi_level_in_mid_gap_eV": 1.02, "growth_for_these_energies": {"favours_the_defect": "most", "chemical_potentials_from_elements_at_0_K_eV": {"S": 0.0, "As": -0.43}, "in_equilibrium_with": ["the phases into which the crystal would decompose, in its place", "elemental S", "solid As₂S₃ from the Materials Project"]}, "opposite_growth": {"chemical_potentials_from_elements_at_0_K_eV": {"S": -0.21, "As": -0.12}, "in_equilibrium_with": ["the phases into which the crystal would decompose, in its place", "solid As₂S₃ from the Materials Project", "solid As₄S₄ from the Materials Project"], "adds_to_formation_energy_eV": 0.52}, "unpaired_electrons": {"+1": 0, "0": 1, "-1": 0}}, "structure": {"cell": {"a": 9.532, "b": 3.614, "c": 12.889}, "sites": [["Sc", "4c", 0.1503, 0.25, 0.0364], ["As", "4c", 0.0607, 0.25, 0.639], ["S", "4c", 0.1624, 0.25, 0.478], ["S", "4c", 0.304, 0.25, 0.2062], ["S", "4c", 0.4926, 0.25, 0.6183]], "relaxed_in": "r²SCAN+rVV10", "starting_structure": "a calculated one from the Alexandria database"}, "ground_state": {"method": "r²SCAN+rVV10", "program": "our DFT code", "energy_above_hull_meV_per_atom": 48, "magnetic_order": "none"}, "notes_on_the_results": {"notes": ["Aligned by the mean electrostatic potential, HSE06's valence-band top lies 0.30 eV below r²SCAN+rVV10's, and its conduction-band bottom 0.26 eV above r²SCAN+rVV10's, whose gap is 1.03 eV with the supercell's settings. Unless it is said below, a deep level stays put while those edges move, so its depth changes by that edge's shift.", "At the level (0/−1) the hole is localised on a pair of S that were 3.16 Å apart. Its energy is taken from the orbital that it empties, in the distorted cell with that orbital filled, since r²SCAN would spread it out, and moves with the valence-band top from r²SCAN to HSE06. In our tests holes that spread this far over their neighbours came out 0.2 to 0.3 eV too deep in a cell of the usual size.", "At a charge of +1, it has 3 S at 2.01 to 2.17 Å, where As had 3 S at 2.29 to 2.38 Å. At a charge of −1, it has 2 S at 2.03 to 2.09 Å, where As had 3 S at 2.29 to 2.38 Å (of which 1 S is now 3.16 Å away), and lies 0.5 Å off the site. At a charge of 0 the defect has the localised hole. It is shared by two S, which close from 3.16 to 2.95 Å and hold 30% and 26% of its orbital.", "These energies put the crystal 48 meV per atom above its competing phases of other formulas, so it is taken as level with them, which narrows the chemical potentials' range or fixes them.", "The following capture's numbers are only for information, and aren't settled, since the carrier is loosely trapped, and in GaN such a one's emission came out 0.8 eV too low. At a charge of 0 the defect can capture an electron from the conduction-band bottom, which frees 0.88 eV. The atoms then move, by 3.2 amu^½ Å in mass-weighted distance, and give 0.31 eV to phonons, so the emission peaks at 0.57 eV. Of that relaxation, 0.10 eV is the correction for the cell's size, mostly for the ions' polarisation beyond it. The motion and its forces are only those within the cell. By the forces that set off that motion, the phonons' mean energy is 33 meV, and so the Huang–Rhys factor is 9.4. That makes the band 0.24 eV wide at half its height in the cold, and 0.32 eV at 300 K. The two states' parabolas cross 0.27 eV up, which is the classical barrier to capture without light. Any error in HSE06's gap passes into these energies.", "The charge 0 is stable by only 0.07 eV, which is within this method's error, so it may not be stable at all. Only the nearest neighbours are listed, so longer bonds may be left out.", "The remaining notes are on the crystal's structure and ground state.", "At its size, the gap in r²SCAN+rVV10 is typically 20 to 40% too narrow, by our tests, and can be under half the real one."]}, "run_times": {"this_property": ["Our DFT code, r²SCAN single point, 2 runs (20 atoms): 14 s (20 k-points) and 29 s (84 k-points) on 4 vCPUs (AMD EPYC).", "Our DFT code, r²SCAN single point with band energies (20 atoms, 20 k-points, bands at 66 k-points): 11 s on 16 vCPUs (AMD EPYC).", "Our DFT code, r²SCAN single point with band energies, 5 runs (20 atoms): from 13 s (20 k-points, bands at 5 k-points) to 19 s (20 k-points, bands at 14 k-points) on 4 vCPUs (AMD EPYC), summing to 83 s.", "Our DFT code, HSE06 single point with band energies (20 atoms, 48 k-points, bands at 2 k-points): 2.0 min on 32 vCPUs (AMD EPYC).", "Our DFT code, r²SCAN DFPT Γ-point phonons, permittivity and Born charges with their ground state (20 atoms, 60 k-points, further k-points of its own for the field's response): 2.6 min on 16 vCPUs (AMD EPYC).", "pydefect, finite-size charge corrections, 16 runs: 2 to 3 s each on 4 vCPUs (Intel Xeon), summing to 39 s.", "Its runs, timed or not, include those on the perfect crystal, and any on an element, but not those behind its hull of competing phases."]}}